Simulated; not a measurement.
{"material": "monolayer MoSe₂ on W(111)", "family": "contacts to monolayer semiconductors", "design": {"channel": "MoSe2", "contact": "W", "face": "(111)"}, "system": "monolayer MoSe₂ on W(111)", "channel": "MoSe₂", "contact": "W", "contact_structure": "bcc", "contact_face": "(111)", "method": "One unstrained sheet on a slab of the contact, relaxed in r²SCAN+rVV10 by our DFT code, with 0.1 eV of Gaussian smearing, from a structure that the learned potential PET-MAD had chosen and relaxed. The Fermi level and the electrostatic potential are from r²SCAN+rVV10 single points in our DFT code. The work of separation is from r²SCAN+rVV10 single points on the whole and its two parts, in our DFT code. The free sheet's HSE06 band edges, from our DFT code, with corrections for spin–orbit coupling and the k-mesh from r²SCAN+rVV10 in VASP 6.6.1 (our patched build), are placed by the electrostatic potential at the sheet's innermost atoms. The values are the cells' weighted mean. The sheet can shift the work function even of this contact's underside, so that is taken from a single point on each bare slab, with the contact's atoms left in place, in r²SCAN+rVV10 in our DFT code. The change in the vacuum level is counted from that bare underside too, so it includes any change that the sheet makes by moving the contact's top atoms.", "check_against_measurements": {"summary": "Against published spectra of 18 monolayers on clean conductors (such as those of Bruix et al.), hole barriers were 0.20 eV off (root mean square, and 0.64 at worst), and the change from one channel to another 0.13 eV off, while three monolayer transistors' electron barriers (Xing et al. and Liu et al.) were 0.16 to 0.63 eV under the calculated ones. The change from one contact to another is much less sure: in those spectra it was 0.23 eV off, no better than predicting no change (0.20), and in devices, mostly of thicker flakes that were calculated as one sheet, it was 0.34 eV off against 0.42, a gain that rests on one laboratory's series, with only 5 of 14 large calculated changes measured at half their size or more. One more measured contact gave no result, as its relaxation didn't settle. A later comparison, with one spectrum each of MoSSe, WSSe, PtTe₂, phosphorene, arsenene and PbI₂ (such as that of Sakano et al.), was worse: their hole barriers were 0.38 eV off (0.73 for phosphorene), and a change of channel 0.41 eV, against 0.73 for predicting none. Beyond those, only the dichalcogenides of Mo and W, PtSe₂, InSe and GaSe were compared. The other properties, the metallic compounds and most of the other contacts weren't.", "properties": {"electron barrier": {"bar": "missed, with an error of 0.23 eV in a change of contact in spectra, against 0.20 for predicting no change, though it met the bar in devices and, over all the spectra, for a change of channel", "least_change_taken_as_resolved": "0.45 eV"}, "hole barrier": {"bar": "missed, with an error of 0.23 eV in a change of contact in spectra, against 0.20 for predicting no change, though it met the bar in devices and, over all the spectra, for a change of channel", "least_change_taken_as_resolved": "0.45 eV"}}, "failed": {"a barrier's change between two contacts, against spectra": "an error in a change of 0.23 eV, against a bar of 0.40 and 0.20 for predicting no change, though it beat that against devices"}}, "limits": "This is an ideal, clean and static contact to an undoped sheet, unlike a metal that is evaporated straight onto one. The free sheet's edges are moved rigidly, which leaves out the contact's screening of the gap and the mixing of their states. Barriers read from transistors can be far lower. Only pure Fe, Co and Ni have spin, and no charge density wave is looked for, though a contact's free top layer can relax into one. A thin slab's work function and the change in its vacuum level swing with its thickness, and the sheet can settle differently on each slab. Here the two slabs' changes are 0.02 eV apart (0.4% of the work function).", "caution": "Some of these results are doubtful; see the notes after them.", "definitions": "The electron barrier is the sheet's conduction edge less the Fermi level, and the hole barrier the Fermi level less its valence edge. The spacing is between the two facing planes of atoms. The work of separation parts the two without letting either relax.", "free_sheet": {"structure": "2H", "lattice_A": [3.304, 3.304], "ionisation_energy_eV": 5.622, "electron_affinity_eV": 3.817}, "values": {"electron_barrier_eV": 0.734, "hole_barrier_eV": 1.071, "work_function_of_slab_underside_eV": 4.271, "vacuum_level_change_on_adding_sheet_eV": 0.196, "rigid_work_of_separation_J_per_m2": 1.977, "spacing_between_outer_planes_A": 1.961}, "cells": [{"contact_thickness": "9 planes", "contact_strains": [0.007, 0.007], "area_A2": 122.88, "weight": 0.5, "values": {"electron_barrier_eV": 0.726, "hole_barrier_eV": 1.079, "work_function_of_slab_underside_eV": 4.252, "vacuum_level_change_on_adding_sheet_eV": 0.205, "rigid_work_of_separation_J_per_m2": 2.025, "spacing_between_outer_planes_A": 1.95}, "largest_force_eV_per_A": 0.013, "structure_from_learned_potential": {"cell_A": [[-3.304, 11.444, 0.0], [-8.259, -8.583, 0.0], [0.0, 0.0, 26.385]], "symbols": ["Mo", "Se", "Se", "Mo", "Se", "Se", "Mo", "Se", "Se", "Mo", "Se", "Se", "Mo", "Se", "Se", "Mo", "Se", "Se", "Mo", "Se", "Se", "Mo", "Se", "Se", "Mo", "Se", "Se", "Mo", "Se", "Se", "Mo", "Se", "Se", "Mo", "Se", "Se", "Mo", "Se", "Se", "W", "W", "W", "W", "W", "W", "W", "W", "W", "W", "W", "W", "W", "W", "W", "W", "W", "W", "W", "W", "W", "W", "W", "W", "W", "W", "W", "W", "W", "W", "W", "W", "W", "W", "W", "W", "W", "W", "W", "W", "W", "W", "W", "W", "W", "W", "W", "W", "W", "W", "W", "W", "W", "W", "W", "W", "W", "W", "W", "W", "W", "W", "W"], "positions_A": [[-11.761, -2.21, 17.71], [-11.821, -0.279, 19.385], [-11.864, -0.302, 16.083], [-13.449, 0.732, 17.71], [-13.374, 2.663, 19.304], [-13.552, 2.424, 15.701], [-14.98, 3.615, 17.644], [-15.009, 5.467, 19.324], [-15.31, 5.391, 15.794], [-10.236, 0.743, 17.724], [-10.221, 2.659, 19.325], [-9.998, 2.443, 15.801], [-11.788, 3.354, 17.495], [-11.804, 5.448, 18.923], [-11.803, 5.453, 15.697], [-13.628, 6.481, 17.494], [-13.429, 8.2, 19.302], [-13.548, 8.484, 15.702], [-8.622, 3.609, 17.65], [-8.609, 5.48, 19.304], [-8.306, 5.442, 15.702], [-10.0, 6.508, 17.491], [-10.181, 8.214, 19.317], [-10.101, 8.517, 15.794], [-11.806, 9.12, 17.643], [-11.86, 11.078, 19.345], [-11.805, 11.192, 16.23], [-5.104, 3.576, 17.726], [-5.189, 5.463, 19.384], [-5.189, 5.513, 16.086], [-6.896, 6.376, 17.711], [-6.837, 8.294, 19.381], [-6.788, 8.266, 16.085], [-8.514, 9.159, 17.72], [-8.395, 11.164, 19.343], [-8.515, 11.162, 16.23], [-10.152, 12.127, 17.826], [-10.202, 14.122, 19.353], [-10.134, 14.023, 16.23], [-0.08, 0.088, 13.952], [-2.478, 3.706, 13.956], [-4.464, -0.396, 13.845], [-6.408, -4.608, 13.952], [-5.194, 7.358, 13.899], [-7.101, 3.283, 13.844], [-8.967, -0.84, 13.843], [-9.219, 1.774, 13.131], [-8.497, -5.994, 13.06], [-2.109, -1.49, 13.097], [-7.33, 5.868, 13.097], [-2.832, 6.25, 13.097], [-4.709, 2.19, 13.132], [-6.601, -1.92, 13.129], [-6.843, 0.681, 12.245], [-9.439, 4.36, 12.245], [-3.068, 8.856, 12.245], [-4.956, 4.768, 12.245], [-8.731, -3.406, 12.245], [-2.36, 1.09, 12.245], [-4.248, -2.997, 12.245], [-4.484, -0.409, 11.312], [-7.079, 3.27, 11.312], [-8.967, -0.817, 11.312], [-2.596, 3.678, 11.312], [-6.371, -4.496, 11.312], [0.0, 0.0, 11.312], [-5.192, 7.357, 11.312], [-2.124, -1.499, 10.398], [-4.72, 2.18, 10.398], [-6.607, -1.907, 10.398], [-8.495, -5.995, 10.398], [-7.315, 5.858, 10.398], [-9.203, 1.771, 10.398], [-2.832, 6.267, 10.398], [-3.068, 8.856, 9.486], [-2.36, 1.09, 9.486], [-4.248, -2.997, 9.486], [-9.439, 4.36, 9.486], [-4.956, 4.768, 9.486], [-6.843, 0.681, 9.486], [-8.731, -3.406, 9.486], [-8.967, -0.817, 8.513], [0.0, 0.0, 8.513], [-5.192, 7.357, 8.513], [-7.079, 3.27, 8.513], [-2.596, 3.678, 8.513], [-4.484, -0.409, 8.513], [-6.371, -4.496, 8.513], [-6.607, -1.907, 7.725], [-9.203, 1.771, 7.725], [-2.832, 6.267, 7.725], [-4.72, 2.18, 7.725], [-8.495, -5.995, 7.725], [-2.124, -1.499, 7.725], [-7.315, 5.858, 7.725], [-4.248, -2.997, 7.0], [-6.843, 0.681, 7.0], [-8.731, -3.406, 7.0], [-2.36, 1.09, 7.0], [-9.439, 4.36, 7.0], [-3.068, 8.856, 7.0], [-4.956, 4.768, 7.0]]}, "structure_after_dft": {"cell_A": [[-3.304, 11.444, 0.0], [-8.259, -8.583, 0.0], [0.0, 0.0, 26.385]], "symbols": ["Mo", "Se", "Se", "Mo", "Se", "Se", "Mo", "Se", "Se", "Mo", "Se", "Se", "Mo", "Se", "Se", "Mo", "Se", "Se", "Mo", "Se", "Se", "Mo", "Se", "Se", "Mo", "Se", "Se", "Mo", "Se", "Se", "Mo", "Se", "Se", "Mo", "Se", "Se", "Mo", "Se", "Se", "W", "W", "W", "W", "W", "W", "W", "W", "W", "W", "W", "W", "W", "W", "W", "W", "W", "W", "W", "W", "W", "W", "W", "W", "W", "W", "W", "W", "W", "W", "W", "W", "W", "W", "W", "W", "W", "W", "W", "W", "W", "W", "W", "W", "W", "W", "W", "W", "W", "W", "W", "W", "W", "W", "W", "W", "W", "W", "W", "W", "W", "W", "W"], "positions_A": [[-11.756, -2.21, 17.643], [-11.824, -0.288, 19.313], [-11.856, -0.304, 15.981], [-13.447, 0.733, 17.643], [-13.381, 2.664, 19.214], [-13.594, 2.41, 15.663], [-15.029, 3.632, 17.598], [-15.011, 5.462, 19.295], [-15.373, 5.33, 15.709], [-10.234, 0.78, 17.676], [-10.204, 2.661, 19.294], [-9.908, 2.413, 15.707], [-11.746, 3.372, 17.46], [-11.799, 5.449, 18.926], [-11.799, 5.449, 15.724], [-13.624, 6.441, 17.462], [-13.42, 8.211, 19.215], [-13.534, 8.523, 15.664], [-8.61, 3.561, 17.598], [-8.596, 5.471, 19.214], [-8.27, 5.414, 15.662], [-10.027, 6.533, 17.461], [-10.183, 8.224, 19.294], [-10.116, 8.604, 15.709], [-11.759, 9.154, 17.598], [-11.882, 11.107, 19.336], [-11.787, 11.228, 16.204], [-5.063, 3.566, 17.676], [-5.193, 5.478, 19.313], [-5.19, 5.513, 15.981], [-6.891, 6.38, 17.643], [-6.818, 8.296, 19.313], [-6.789, 8.276, 15.981], [-8.539, 9.139, 17.676], [-8.399, 11.132, 19.336], [-8.552, 11.153, 16.204], [-10.147, 12.125, 17.83], [-10.162, 14.136, 19.337], [-10.103, 13.992, 16.203], [-0.089, 0.086, 13.994], [-2.477, 3.712, 13.993], [-4.434, -0.392, 13.854], [-6.402, -4.616, 13.993], [-5.192, 7.358, 13.945], [-7.119, 3.304, 13.854], [-8.977, -0.868, 13.853], [-9.229, 1.781, 13.168], [-8.495, -5.995, 13.122], [-2.109, -1.49, 13.127], [-7.33, 5.867, 13.127], [-2.831, 6.25, 13.127], [-4.698, 2.198, 13.168], [-6.602, -1.935, 13.168], [-6.843, 0.681, 12.285], [-9.439, 4.36, 12.285], [-3.068, 8.856, 12.285], [-4.956, 4.768, 12.285], [-8.731, -3.406, 12.285], [-2.36, 1.09, 12.285], [-4.248, -2.997, 12.285], [-4.484, -0.409, 11.33], [-7.079, 3.27, 11.33], [-8.967, -0.817, 11.33], [-2.596, 3.678, 11.33], [-6.371, -4.496, 11.33], [0.0, 0.0, 11.33], [-5.192, 7.357, 11.33], [-2.124, -1.499, 10.403], [-4.72, 2.18, 10.403], [-6.607, -1.907, 10.403], [-8.495, -5.995, 10.403], [-7.315, 5.858, 10.403], [-9.203, 1.771, 10.403], [-2.832, 6.267, 10.403], [-3.068, 8.856, 9.541], [-2.36, 1.09, 9.541], [-4.248, -2.997, 9.541], [-9.439, 4.36, 9.541], [-4.956, 4.768, 9.541], [-6.843, 0.681, 9.541], [-8.731, -3.406, 9.541], [-8.967, -0.817, 8.478], [0.0, 0.0, 8.478], [-5.192, 7.357, 8.478], [-7.079, 3.27, 8.478], [-2.596, 3.678, 8.478], [-4.484, -0.409, 8.478], [-6.371, -4.496, 8.478], [-6.607, -1.907, 7.779], [-9.203, 1.771, 7.779], [-2.832, 6.267, 7.779], [-4.72, 2.18, 7.779], [-8.495, -5.995, 7.779], [-2.124, -1.499, 7.779], [-7.315, 5.858, 7.779], [-4.248, -2.997, 7.067], [-6.843, 0.681, 7.067], [-8.731, -3.406, 7.067], [-2.36, 1.09, 7.067], [-9.439, 4.36, 7.067], [-3.068, 8.856, 7.067], [-4.956, 4.768, 7.067]]}}, {"contact_thickness": "10 planes", "contact_strains": [0.007, 0.007], "area_A2": 122.88, "weight": 0.5, "values": {"electron_barrier_eV": 0.742, "hole_barrier_eV": 1.063, "work_function_of_slab_underside_eV": 4.289, "vacuum_level_change_on_adding_sheet_eV": 0.186, "rigid_work_of_separation_J_per_m2": 1.929, "spacing_between_outer_planes_A": 1.972}, "largest_force_eV_per_A": 0.02, "structure_from_learned_potential": {"cell_A": [[-3.304, 11.444, 0.0], [-8.259, -8.583, 0.0], [0.0, 0.0, 27.28]], "symbols": ["Mo", "Se", "Se", "Mo", "Se", "Se", "Mo", "Se", "Se", "Mo", "Se", "Se", "Mo", "Se", "Se", "Mo", "Se", "Se", "Mo", "Se", "Se", "Mo", "Se", "Se", "Mo", "Se", "Se", "Mo", "Se", "Se", "Mo", "Se", "Se", "Mo", "Se", "Se", "Mo", "Se", "Se", "W", "W", "W", "W", "W", "W", "W", "W", "W", "W", "W", "W", "W", "W", "W", "W", "W", "W", "W", "W", "W", "W", "W", "W", "W", "W", "W", "W", "W", "W", "W", "W", "W", "W", "W", "W", "W", "W", "W", "W", "W", "W", "W", "W", "W", "W", "W", "W", "W", "W", "W", "W", "W", "W", "W", "W", "W", "W", "W", "W", "W", "W", "W", "W", "W", "W", "W", "W", "W", "W"], "positions_A": [[-11.763, -2.206, 18.605], [-11.822, -0.275, 20.28], [-11.862, -0.296, 16.979], [-13.45, 0.736, 18.606], [-13.376, 2.665, 20.202], [-13.552, 2.429, 16.6], [-14.982, 3.619, 18.543], [-15.011, 5.473, 20.222], [-15.307, 5.398, 16.698], [-10.234, 0.745, 18.622], [-10.223, 2.662, 20.222], [-10.004, 2.45, 16.706], [-11.791, 3.362, 18.396], [-11.805, 5.452, 19.828], [-11.804, 5.456, 16.601], [-13.625, 6.482, 18.393], [-13.43, 8.205, 20.196], [-13.549, 8.484, 16.597], [-8.622, 3.614, 18.549], [-8.608, 5.484, 20.204], [-8.31, 5.447, 16.604], [-10.004, 6.511, 18.392], [-10.182, 8.219, 20.217], [-10.102, 8.516, 16.695], [-11.805, 9.128, 18.54], [-11.86, 11.082, 20.245], [-11.802, 11.198, 17.126], [-5.105, 3.582, 18.623], [-5.189, 5.47, 20.28], [-5.191, 5.517, 16.982], [-6.897, 6.38, 18.608], [-6.838, 8.298, 20.278], [-6.792, 8.273, 16.982], [-8.516, 9.166, 18.618], [-8.396, 11.17, 20.244], [-8.516, 11.169, 17.127], [-10.153, 12.13, 18.725], [-10.203, 14.126, 20.251], [-10.136, 14.026, 17.128], [-0.075, 0.082, 14.84], [-2.485, 3.706, 14.845], [-4.46, -0.396, 14.74], [-6.406, -4.603, 14.842], [-5.194, 7.358, 14.79], [-7.103, 3.285, 14.738], [-8.968, -0.842, 14.738], [-9.217, 1.773, 14.022], [-8.496, -5.994, 13.959], [-2.11, -1.492, 13.99], [-7.328, 5.868, 13.991], [-2.833, 6.252, 13.991], [-4.711, 2.19, 14.023], [-6.601, -1.92, 14.021], [-6.843, 0.681, 13.142], [-9.439, 4.36, 13.142], [-3.068, 8.856, 13.142], [-4.956, 4.768, 13.142], [-8.731, -3.406, 13.142], [-2.36, 1.09, 13.142], [-4.248, -2.997, 13.142], [-4.484, -0.409, 12.226], [-7.079, 3.27, 12.226], [-8.967, -0.817, 12.226], [-2.596, 3.678, 12.226], [-6.371, -4.496, 12.226], [0.0, 0.0, 12.226], [-5.192, 7.357, 12.226], [-2.124, -1.499, 11.297], [-4.72, 2.18, 11.297], [-6.607, -1.907, 11.297], [-8.495, -5.995, 11.297], [-7.315, 5.858, 11.297], [-9.203, 1.771, 11.297], [-2.832, 6.267, 11.297], [-3.068, 8.856, 10.394], [-2.36, 1.09, 10.394], [-4.248, -2.997, 10.394], [-9.439, 4.36, 10.394], [-4.956, 4.768, 10.394], [-6.843, 0.681, 10.394], [-8.731, -3.406, 10.394], [-8.967, -0.817, 9.477], [0.0, 0.0, 9.477], [-5.192, 7.357, 9.477], [-7.079, 3.27, 9.477], [-2.596, 3.678, 9.477], [-4.484, -0.409, 9.477], [-6.371, -4.496, 9.477], [-6.607, -1.907, 8.492], [-9.203, 1.771, 8.492], [-2.832, 6.267, 8.492], [-4.72, 2.18, 8.492], [-8.495, -5.995, 8.492], [-2.124, -1.499, 8.492], [-7.315, 5.858, 8.492], [-4.248, -2.997, 7.718], [-6.843, 0.681, 7.718], [-8.731, -3.406, 7.718], [-2.36, 1.09, 7.718], [-9.439, 4.36, 7.718], [-3.068, 8.856, 7.718], [-4.956, 4.768, 7.718], [-5.192, 7.357, 7.0], [-4.484, -0.409, 7.0], [-6.371, -4.496, 7.0], [-3.304, 11.444, 7.0], [-7.079, 3.27, 7.0], [-8.967, -0.817, 7.0], [-2.596, 3.678, 7.0]]}, "structure_after_dft": {"cell_A": [[-3.304, 11.444, 0.0], [-8.259, -8.583, 0.0], [0.0, 0.0, 27.28]], "symbols": ["Mo", "Se", "Se", "Mo", "Se", "Se", "Mo", "Se", "Se", "Mo", "Se", "Se", "Mo", "Se", "Se", "Mo", "Se", "Se", "Mo", "Se", "Se", "Mo", "Se", "Se", "Mo", "Se", "Se", "Mo", "Se", "Se", "Mo", "Se", "Se", "Mo", "Se", "Se", "Mo", "Se", "Se", "W", "W", "W", "W", "W", "W", "W", "W", "W", "W", "W", "W", "W", "W", "W", "W", "W", "W", "W", "W", "W", "W", "W", "W", "W", "W", "W", "W", "W", "W", "W", "W", "W", "W", "W", "W", "W", "W", "W", "W", "W", "W", "W", "W", "W", "W", "W", "W", "W", "W", "W", "W", "W", "W", "W", "W", "W", "W", "W", "W", "W", "W", "W", "W", "W", "W", "W", "W", "W", "W"], "positions_A": [[-11.762, -2.206, 18.546], [-11.824, -0.286, 20.216], [-11.851, -0.304, 16.879], [-13.446, 0.728, 18.545], [-13.387, 2.66, 20.118], [-13.58, 2.424, 16.586], [-15.037, 3.618, 18.495], [-15.012, 5.455, 20.192], [-15.365, 5.339, 16.62], [-10.228, 0.778, 18.581], [-10.198, 2.666, 20.192], [-9.921, 2.419, 16.621], [-11.752, 3.393, 18.377], [-11.8, 5.451, 19.862], [-11.8, 5.45, 16.652], [-13.606, 6.438, 18.377], [-13.422, 8.22, 20.118], [-13.531, 8.506, 16.586], [-8.593, 3.562, 18.496], [-8.59, 5.471, 20.117], [-8.288, 5.421, 16.587], [-10.042, 6.521, 18.377], [-10.189, 8.229, 20.192], [-10.113, 8.593, 16.619], [-11.768, 9.168, 18.494], [-11.879, 11.11, 20.235], [-11.789, 11.235, 17.093], [-5.07, 3.563, 18.581], [-5.193, 5.478, 20.216], [-5.195, 5.511, 16.88], [-6.886, 6.386, 18.545], [-6.82, 8.298, 20.216], [-6.79, 8.283, 16.878], [-8.539, 9.148, 18.58], [-8.403, 11.134, 20.236], [-8.556, 11.15, 17.092], [-10.147, 12.128, 18.724], [-10.16, 14.134, 20.238], [-10.098, 13.992, 17.091], [-0.089, 0.078, 14.876], [-2.483, 3.717, 14.876], [-4.423, -0.392, 14.742], [-6.394, -4.613, 14.876], [-5.192, 7.357, 14.829], [-7.124, 3.314, 14.741], [-8.982, -0.878, 14.742], [-9.23, 1.784, 14.04], [-8.495, -5.995, 14.009], [-2.112, -1.489, 13.997], [-7.329, 5.864, 13.997], [-2.829, 6.253, 13.997], [-4.695, 2.197, 14.04], [-6.605, -1.937, 14.04], [-6.843, 0.681, 13.19], [-9.439, 4.36, 13.19], [-3.068, 8.856, 13.19], [-4.956, 4.768, 13.19], [-8.731, -3.406, 13.19], [-2.36, 1.09, 13.19], [-4.248, -2.997, 13.19], [-4.484, -0.409, 12.223], [-7.079, 3.27, 12.223], [-8.967, -0.817, 12.223], [-2.596, 3.678, 12.223], [-6.371, -4.496, 12.223], [0.0, 0.0, 12.223], [-5.192, 7.357, 12.223], [-2.124, -1.499, 11.331], [-4.72, 2.18, 11.331], [-6.607, -1.907, 11.331], [-8.495, -5.995, 11.331], [-7.315, 5.858, 11.331], [-9.203, 1.771, 11.331], [-2.832, 6.267, 11.331], [-3.068, 8.856, 10.388], [-2.36, 1.09, 10.388], [-4.248, -2.997, 10.388], [-9.439, 4.36, 10.388], [-4.956, 4.768, 10.388], [-6.843, 0.681, 10.388], [-8.731, -3.406, 10.388], [-8.967, -0.817, 9.526], [0.0, 0.0, 9.526], [-5.192, 7.357, 9.526], [-7.079, 3.27, 9.526], [-2.596, 3.678, 9.526], [-4.484, -0.409, 9.526], [-6.371, -4.496, 9.526], [-6.607, -1.907, 8.456], [-9.203, 1.771, 8.456], [-2.832, 6.267, 8.456], [-4.72, 2.18, 8.456], [-8.495, -5.995, 8.456], [-2.124, -1.499, 8.456], [-7.315, 5.858, 8.456], [-4.248, -2.997, 7.773], [-6.843, 0.681, 7.773], [-8.731, -3.406, 7.773], [-2.36, 1.09, 7.773], [-9.439, 4.36, 7.773], [-3.068, 8.856, 7.773], [-4.956, 4.768, 7.773], [-5.192, 7.357, 7.054], [-4.484, -0.409, 7.054], [-6.371, -4.496, 7.054], [-3.304, 11.444, 7.054], [-7.079, 3.27, 7.054], [-8.967, -0.817, 7.054], [-2.596, 3.678, 7.054]]}}], "notes_on_the_results": {"notes": ["in the first cell, the atoms of the sheet's lowest plane lie from 1.74 to 2.28 Å over the contact's top plane, and the barriers are means over places that differ by up to 0.29 eV", "in the second cell, the atoms of the sheet's lowest plane lie from 1.77 to 2.28 Å over the contact's top plane, and the barriers are means over places that differ by up to 0.32 eV", "the sheet is chemically bound, by over 1 J/m², so mixed states may lie in its gap, and the barriers only say where the free sheet's edges would lie"]}, "run_times": ["starting structure from the learned potential PET-MAD, 2 runs (102 to 109 atoms): 85 to 89 s each on 16 vCPUs (AMD EPYC).", "r²SCAN+rVV10 relaxation in our DFT code, 2 runs (102 to 109 atoms): 401 to 621 s each on 60 vCPUs (AMD EPYC, Intel Xeon).", "r²SCAN+rVV10 single point in our DFT code, 2 runs (102 to 109 atoms): 154 to 158 s each on 60 vCPUs (AMD EPYC).", "r²SCAN+rVV10 single points on the whole and its two parts in our DFT code, 2 runs (102 to 109 atoms): 124 to 188 s each on 60 vCPUs (AMD EPYC).", "single point in r²SCAN+rVV10, in our DFT code, 2 runs (63 to 70 atoms): 98 to 176 s each on 16 vCPUs (Intel Xeon)."]}